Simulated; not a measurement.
{"formula": "C16H18Cl2N2Pd", "space_group": "P-1", "property": "relaxed structure and formation energy", "method": {"name": "r²SCAN+rVV10", "program": "dft", "known_error": "On molecular and organic crystals with hydrogen in our tests, none with a Hubbard U, it put 14 formation energies 0.1 eV per atom below their measured enthalpies, and made volumes 5% too small, on average. Its competing phases and elements may have used any of our builds. Put on one zero, their energies agreed within 0.13 meV per atom in nine of ten, but about one magnetic run in fifty ended in another state."}, "notes": ["The hull is built from a list of measured and predicted phases of these elements, in the same method. Most of those were relaxed by a learned potential and then loosely by DFT, which in a few left the potential's cell as it was.", "In our tests the cohesive energies of 22 transition metals missed by 0.4 eV per atom on average, and a compound carries its elements' errors in proportion.", "The formation energy leaves out zero-point energy, which matters with so much hydrogen.", "The cohesive energy is relative to free atoms, and not to free molecules.", "An organic compound can lie far above the hull and still keep, since its bonds change only over high barriers.", "The groups are judged by their atoms' distances, and leave out bonds to metals.", "A label such as N1 counts that element's sites, in the structure's order.", "The formation energy is relative to N₂ molecules, H₂ molecules, fcc Pd (ferromagnetic in r²SCAN+rVV10, unlike the real metal; the moments lower that metal by about 10 meV per Pd atom), graphite and Cl₂ molecules.", "Our list of phases has no other structure of this formula, so none was compared.", "In a crystal of molecules, the gap in r²SCAN+rVV10 was typically 35 to 45% narrower than by G₀W₀ in our tests."], "structure": {"cell": {"a": 8.554, "b": 9.391, "c": 10.313, "alpha": 75.46, "beta": 77.09, "gamma": 82.33}, "sites": [["N", "2i", 0.188, 0.1299, 0.3586], ["N", "2i", 0.3126, 0.1371, 0.5646], ["H", "2i", 0.0419, 0.0216, 0.2886], ["H", "2i", 0.0798, 0.6115, 0.6972], ["H", "2i", 0.0676, 0.2054, 0.1947], ["H", "2i", 0.1185, 0.3937, 0.8841], ["H", "2i", 0.0924, 0.9366, 0.0843], ["H", "2i", 0.1313, 0.1126, -0.0236], ["H", "2i", 0.1184, 0.7336, 0.969], ["H", "2i", 0.2732, 0.96, -0.0377], ["H", "2i", 0.2547, 0.5056, 0.4514], ["H", "2i", 0.3212, 0.9459, 0.1949], ["H", "2i", 0.3311, 0.264, 0.0231], ["H", "2i", 0.3806, 0.5006, 0.6465], ["H", "2i", 0.3891, 0.6516, 0.0181], ["H", "2i", 0.4159, 0.0247, 0.7261], ["H", "2i", 0.4278, 0.4358, 0.2076], ["H", "2i", 0.4746, 0.2539, 0.782], ["H", "2i", 0.4483, 0.1834, 0.1482], ["H", "2i", 0.4801, 0.1188, -0.0029], ["Pd", "2i", 0.2513, 0.9637, 0.509], ["C", "2i", 0.0013, 0.5699, 0.136], ["C", "2i", 0.022, 0.4477, 0.2411], ["C", "2i", 0.1291, 0.1043, 0.2453], ["C", "2i", 0.1331, 0.6421, 0.0546], ["C", "2i", 0.1859, 1.0119, 0.0349], ["C", "2i", 0.1763, 0.3982, 0.2656], ["C", "2i", 0.2066, 0.2614, 0.3684], ["C", "2i", 0.2638, 0.0478, 0.1405], ["C", "2i", 0.272, 0.2696, 0.4848], ["C", "2i", 0.2932, 0.4013, 0.5136], ["C", "2i", 0.2863, 0.5953, 0.0815], ["C", "2i", 0.3081, 0.4748, 0.1877], ["C", "2i", 0.3642, 0.3978, 0.623], ["C", "2i", 0.3839, 0.1336, 0.668], ["C", "2i", 0.3879, 0.1598, 0.074], ["C", "2i", 0.4134, 0.2622, 0.699], ["Cl", "2i", 0.1684, 0.7803, 0.4341], ["Cl", "2i", 0.3283, 0.7893, 0.6913]], "relaxed_in": "r²SCAN+rVV10", "before_relaxation": {"source": "a measured one from the Crystallography Open Database", "space_group": "P-1", "cell": {"a": 8.53, "b": 9.621, "c": 10.988, "alpha": 72.59, "beta": 78.78, "gamma": 83.04}, "sites": [["N", "2i", 0.1924, 0.1254, 0.3621], ["N", "2i", 0.3062, 0.135, 0.5651], ["H", "2i", 0.0482, 0.0298, 0.2923], ["H", "2i", 0.0603, 0.602, 0.711], ["H", "2i", 0.0797, 0.1902, 0.2087], ["H", "2i", 0.0933, 0.3998, 0.883], ["H", "2i", 0.1016, 0.923, 0.1179], ["H", "2i", 0.1128, 0.0812, 0.0232], ["H", "2i", 0.1239, 0.715, 0.984], ["H", "2i", 0.251, 0.9611, 0.0085], ["H", "2i", 0.2618, 0.4838, 0.4459], ["H", "2i", 0.3152, 0.9548, 0.2105], ["H", "2i", 0.3235, 0.2423, 0.0419], ["H", "2i", 0.3575, 0.4807, 0.6311], ["H", "2i", 0.3788, 0.6329, 0.0277], ["H", "2i", 0.3872, 0.0448, 0.7277], ["H", "2i", 0.417, 0.4334, 0.203], ["H", "2i", 0.428, 0.2569, 0.7682], ["H", "2i", 0.4375, 0.1745, 0.1438], ["H", "2i", 0.452, 0.1162, 0.0229], ["Pd", "2i", 0.2539, 0.9606, 0.5151], ["C", "2i", 0.0093, 0.5653, 0.1332], ["C", "2i", 0.0287, 0.4442, 0.2365], ["C", "2i", 0.13, 0.0995, 0.256], ["C", "2i", 0.1385, 0.635, 0.0544], ["C", "2i", 0.1729, 0.9976, 0.0691], ["C", "2i", 0.1821, 0.3915, 0.2617], ["C", "2i", 0.2115, 0.2551, 0.3669], ["C", "2i", 0.2581, 0.0418, 0.1615], ["C", "2i", 0.2707, 0.2658, 0.4808], ["C", "2i", 0.2885, 0.3955, 0.5039], ["C", "2i", 0.2909, 0.5852, 0.0805], ["C", "2i", 0.3144, 0.4648, 0.1848], ["C", "2i", 0.3459, 0.3942, 0.6134], ["C", "2i", 0.3626, 0.1339, 0.6699], ["C", "2i", 0.379, 0.1541, 0.0855], ["C", "2i", 0.3855, 0.2611, 0.6953], ["Cl", "2i", 0.1785, 0.7765, 0.4504], ["Cl", "2i", 0.331, 0.7898, 0.6942]]}}, "values": {"formation_energy_eV_per_atom": -0.115, "energy_above_hull_meV_per_atom": 185, "cohesive_energy_eV_per_atom": 4.78, "band_gap_eV": 2.36, "gap_is_direct": true, "least_direct_gap_eV": 2.36, "density_g_per_cm3": 1.77, "volume_Å3_per_atom": 9.99, "magnetic_order": "none", "covalent_groups_of_non_metals_per_formula_unit": {"C16H18N2": 1}, "dimensions_of_bonding": 0, "is_polar": false, "nearest_neighbours_Å": {"H–C": 1.08, "N–C": 1.3, "C–C": 1.38, "N–Pd": 2.02, "Pd–Cl": 2.3}, "neighbours": {"N1": "2 C at 1.30 and 1.45 Å (122° apart) and 1 Pd at 2.02 Å", "N2": "2 C at 1.33 and 1.36 Å (119° apart) and 1 Pd at 2.02 Å", "H1, H2, H3, H4, H5, H6, H7, H8, H9, H10, H11, H12, H13, H14, H15, H16, H17 and H18": "1 C at 1.08 to 1.10 Å", "Pd": "2 N at 2.02 Å (80° apart) and 2 Cl at 2.30 and 2.32 Å [PdN₂Cl₂ square, angles 80 to 95°]", "C1, C2, C4, C10, C11, C12, C13 and C16": "1 H at 1.08 to 1.09 Å and 2 C at 1.38 to 1.40 Å (C–C–C 119 to 120°)", "C3": "2 H at 1.09 Å (108° apart), 1 N at 1.45 Å and 1 C at 1.53 Å (N–C–C 112°)", "C5 and C15": "3 H at 1.09 Å and 1 C at 1.52 Å", "C6": "3 C (2 at 1.40 and 1 at 1.48 Å)", "C7 and C9": "1 N at 1.30 to 1.36 Å and 2 C at 1.39 to 1.48 Å", "C8": "1 H at 1.10 Å and 3 C (2 at 1.52 and 1 at 1.53 Å)", "C14": "1 H at 1.08 Å, 1 N at 1.33 Å and 1 C at 1.39 Å (N–C–C 122°)", "Cl1 and Cl2": "1 Pd at 2.30 to 2.32 Å"}, "lowest_mixture_of_other_formulas": [{"formula": "C", "share_of_atoms": 0.346}, {"formula": "CH4", "space_group": "I-43m", "share_of_atoms": 0.321, "formation_energy_eV_per_atom": -0.258, "structure_is_from": "the Materials Project"}, {"formula": "NH4Cl", "space_group": "P-43m", "share_of_atoms": 0.308, "formation_energy_eV_per_atom": -0.706, "structure_is_from": "the Materials Project"}, {"formula": "Pd", "share_of_atoms": 0.026}], "energy_above_that_mixture_meV_per_atom": 185}, "measured": ["Measured at 300 K: a = 8.530 Å, b = 9.621 Å, c = 10.988 Å, α = 72.59°, β = 78.78° and γ = 83.04° (Eccles et al., Journal of Applied Crystallography, 2011; COD 2300316). The relaxed volume is 7.5% smaller. In the measured cell, the relaxed fractional coordinates put the farthest atom 0.52 Å from its measured place."], "notes_on_the_results": {"notes": ["DFT reaches this structure both by itself and after a learned potential has taken the relaxation's first steps. No distortion of lower symmetry was looked for, except any that an order of spins or orbitals brings, so the crystal may be unstable against one.", "Its volume ends 7% smaller and its cell's c ends 6% shorter than in the measured structure from which it began. The calculation leaves out thermal and zero-point expansion.", "The strongest bonds, judged by their lengths, form separate PdC₁₆N₂H₁₈Cl₂ groups, and the shortest contact between those is H–H at 2.20 Å. Between atoms other than H it is Pd–C at 3.38 Å.", "No moments survive from a start with parallel spins.", "The band gap is direct, at the zone-boundary point k = (0, 0, 0.5). Here k is in the reciprocal axes of the conventional cell."]}, "run_times": {"relaxation_and_ground_state": ["The learned potential PET-MAD, first guess at the structure, which DFT may not use (78 atoms): 56 s on 4 vCPUs (AMD EPYC).", "r²SCAN+rVV10 single point, 2 runs (78 atoms, 12 k-points, spin-polarised): 12 s each on 16 vCPUs (AMD EPYC).", "r²SCAN+rVV10 relaxation, 5 runs (78 atoms): from 12 s (18 k-points, 2 steps) to 45 s (12 k-points, 7 steps) on 16 vCPUs, summing to 2.2 min.", "r²SCAN+rVV10 single point with band energies, 3 runs (78 atoms, 18 k-points): from 16 s (bands at 30 k-points) to 37 s (bands at 95 k-points) on 16 vCPUs, summing to 76 s.", "Together these used 65 vCPU-minutes."]}}